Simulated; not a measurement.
{"formula": "La5Si3", "space_group": "P6_3/mcm", "property": "plasma frequency and Fermi velocity", "method": {"name": "r²SCAN", "program": "The DFT code and BoltzTraP2 26.3.1", "known_error": "In our tests on 28 metals, its plasma frequencies missed the measured ones by 13% in the median and were mostly too high, most of all in the magnets Fe and FeSn, at 1.7 and 2.6 times the measured."}, "notes": ["BoltzTraP2 interpolated the bands from 616 irreducible k-points. The sums over the Fermi surface are at 300 K, without spin–orbit coupling. The plasma frequency is Drude's, unscreened. All electrons are taken to have one mean free path λ, which isn't calculated. Correlations that make electrons heavier are left out.", "These are the figures of the magnetic order that is given, and can change much with that order.", "The remaining notes are on the crystal's structure and ground state.", "A real form can lie above another if it is made at high pressure or temperature. DFT can also misrank two forms, as r²SCAN puts rutile above anatase, and hcp Co above bcc.", "r²SCAN can give a metal moments that are too large, or that the real one lacks, and can choose the wrong order."], "caution": "The crystal's structure or ground state is in some doubt; see the notes after the results.", "values": {"plasma_frequency_eV": 1.81, "rms_fermi_velocity_1e5_m_per_s": 2.33, "resistivity_times_mean_free_path_1e-16_ohm_m2": 38.1, "lowest_plasma_frequency_eV": 1.56, "highest_plasma_frequency_eV": 2.24, "resistivity_times_mean_free_path_along_best_axis_1e-16_ohm_m2": 25.0, "resistivity_times_mean_free_path_along_worst_axis_1e-16_ohm_m2": 51.7, "spin_polarisation_of_current_percent": 15}, "structure": {"cell": {"a": 9.05, "c": 6.808}, "sites": [["La", "4d", "1/3", "2/3", 0], ["La", "6g", 0.2611, 0, 0.25], ["Si", "6g", 0.6147, 0, 0.25]], "relaxed_in": "r²SCAN", "starting_structure": "a calculated one from the Materials Project"}, "ground_state": {"method": "r²SCAN", "program": "dft", "energy_above_hull_meV_per_atom": 31, "magnetic_order": "ferromagnetic", "kind_of_order_is_decided_in_this_method": false}, "notes_on_the_results": {"notes": ["The plasma frequency is 1.56 eV in the ab plane and 2.24 along c, with a root mean square of 1.81.", "The resistivity times λ is 51.7 × 10⁻¹⁶ Ω m² in the ab plane and 25.0 along c, with a harmonic mean of 38.1.", "The mean plasma frequency is 1.38 eV for the majority spin and 1.18 eV for the minority spin, which add in squares. In these sums the two spins have 0.46 and 0.24 states per eV and atom, with root-mean-square velocities of 2.19 and 2.59 × 10⁵ m/s. With one relaxation time, the current's spin polarisation is 15%, in favour of the majority spin.", "The remaining notes are on the crystal's structure and ground state.", "The crystal lies 31 meV per atom above another structure of this formula, a measured one (COD 1531377) in space group I4/mcm.", "The magnetic order is undecided, since the lowest states are too close to rank with confidence."]}, "run_times": {"this_property": ["r²SCAN single point with band energies, 9 runs (16 atoms, 288 k-points, spin-polarised): from 39 s (bands at 20 k-points) to 2.5 min (bands at 616 k-points) on 16 vCPUs (AMD EPYC), summing to 13 min.", "BoltzTraP2, band interpolation and Boltzmann transport, 5 runs (16 atoms): from 4 s (20 bands, 112 irreducible k-points) to 9 s (20 bands, 616 irreducible k-points) on 4 vCPUs (Intel Xeon), summing to 29 s.", "Together these used 3.5 vCPU-hours."]}}